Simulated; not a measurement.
{"formula": "CsCrCl3", "space_group": "C2/c", "property": "band gap and magnetic moments under pressure", "method": {"name": "r²SCAN+U+rVV10 (U = 1 eV on Cr), from cells of slightly less and more volume with the shape and atoms relaxed, at 0 K", "program": "dft", "known_error": "In our tests of r²SCAN on nine mostly stiff crystals without moments, the gap's dE/d ln V was on average 1.0 eV from the measured one and its dE/dP 7 meV per GPa, though a soft crystal's error per GPa can be many times that, and those tests say nothing of a magnet's slopes."}, "notes": ["The remaining notes are on the crystal's structure and ground state.", "In our tests on five chlorides and bromides, the gap in r²SCAN with a U was up to 1.5 eV too narrow.", "r²SCAN+U+rVV10 can choose the wrong magnetic order, or give one to a crystal that really has none.", "With a U, an order of the d orbitals can distort a crystal far more than it really does."], "structure": {"cell": {"a": 7.249, "b": 12.277, "c": 6.157, "beta": 92.75}, "sites": [["Cs", "4e", 0, 0.3367, 0.25], ["Cr", "4a", 0, 0, 0], ["Cl", "4e", 0, 0.8464, 0.25], ["Cl", "8f", 0.2431, 0.0842, 0.2181]], "relaxed_in": "r²SCAN+U+rVV10 (U = 1 eV on Cr)", "starting_structure": "a calculated one from the Materials Project"}, "values": {"gap_slope_with_pressure_meV_per_GPa": -74.9, "gap_slope_with_log_volume_eV": 1.44, "least_direct_gap_slope_with_log_volume_eV": 1.22, "log_moment_slope_with_log_volume": 0.08, "hydrostatic_bulk_modulus_GPa": 19.3}, "ground_state": {"method": "r²SCAN+U+rVV10", "program": "dft", "energy_above_hull_meV_per_atom": 0, "band_gap_eV": 1.57, "magnetic_order": "antiferromagnetic"}, "notes_on_the_results": {"notes": ["With 2% less and more volume (steps of 0.02 in ln V), and the shape and atoms relaxed, in the same magnetic order, the pressure changes by +0.41 and −0.36 GPa, which is a bulk modulus of 19.3 GPa. Each 1% of volume changes a by 0.34%, b by 0.32% and c by 0.33%, and the angles too.", "The r²SCAN+U+rVV10 gap changes by −28 meV when squeezed and by +30 meV when stretched, so dE/d ln V is 1.44 eV and dE/dP is −74.9 meV per GPa.", "The least direct gap changes by −23 meV when squeezed and by +26 meV when stretched, so its dE/d ln V is 1.22 eV and its dE/dP is −63.5 meV per GPa.", "The integral of the spin density's size, which is 0.82 μB per atom, changes by −0.17% when squeezed and by +0.16% when stretched, so d ln m/d ln V is 0.08.", "The remaining notes are on the crystal's structure and ground state.", "The crystal's relaxation began in space group P6_3/mmc with 10 atoms in the primitive cell, and didn't keep that symmetry."]}, "run_times": {"this_property": ["r²SCAN+U+rVV10 relaxation in a fixed cell, 9 runs (10 atoms, 135 k-points, spin-polarised): from 16 s (1 step) to 56 s (4 steps) on 16 vCPUs (AMD EPYC), summing to 4.9 min.", "r²SCAN+U+rVV10 single point with band energies, 3 runs (10 atoms, 135 k-points, spin-polarised): from 19 s to 23 s (both of those: bands at 71 k-points) on 16 vCPUs, summing to 64 s.", "Together these used 95 vCPU-minutes."]}}